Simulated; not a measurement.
{"formula": "Nd4Al2O9", "space_group": "P2_1/c", "property": "relaxed structure and formation energy", "method": {"name": "r²SCAN", "program": "our DFT code", "known_error": "On compounds of trivalent lanthanides with 4f in the core in our tests, it missed measured volumes by 1.5% and five formation enthalpies by 0.1 eV per atom on average. Its competing phases and elements may have used any of our builds. Put on one zero, their energies agreed within 0.13 meV per atom in nine of ten, but about one magnetic run in fifty ended in another state."}, "notes": ["A learned potential took the relaxation's first steps, and DFT finished it. No distortion of lower symmetry was looked for, except any that an order of spins or orbitals brings, so the crystal may be unstable against one.", "The hull is built from a list of measured and predicted phases of these elements, in the same method. Most of those were relaxed by a learned potential and then loosely by DFT, which in a few left the potential's cell as it was.", "A label such as Nd1 counts that element's sites, in the structure's order.", "The formation energy is relative to double hcp Nd, fcc Al and O₂ molecules.", "Our list of phases has no other structure of this formula, so none was compared.", "Nd is calculated as trivalent, with its 4f electrons held in the core, so their moment and levels are left out. Its PAW file is pslibrary's, regenerated with an added f projector that was set by agreement with VASP.", "Holding 4f in the core leaves false steps in formation energy from one lanthanide to the next. In our tests against measurement, and relative to La₂O₃, the sesquioxides in plain r²SCAN are bound too weakly by 0.4 eV for each Pr, 0.25 for Nd and 0.1 for Sm, and too strongly by up to 0.1 for Tb to Er and 0.2 for Tm. Gd's and Lu's, with 4f in the valence, are 0.15 and 0.2 too weak on that scale. The steps are smaller in alloys. The energy above the hull mostly cancels these steps. A frozen 4f shell overstates the lanthanides' contraction. In our r²SCAN tests against measured cells, insulators' volumes were typically 2% too large with Pr or Nd and 1 to 2% too small with Dy to Tm, against 0.5% too large with Y, La or Lu.", "The gap in r²SCAN is usually too narrow, but the 4f levels that are left out, above all Pr's and Tb's, can really lie inside a wide gap, and make the real one narrower still."], "structure": {"cell": {"a": 7.76, "b": 10.898, "c": 11.36, "beta": 109.46}, "sites": [["Nd", "4e", 0.0246, 0.1004, 0.289], ["Nd", "4e", 0.1662, 0.6248, 0.571], ["Nd", "4e", 0.3351, 0.1226, 0.9127], ["Nd", "4e", 0.473, 0.5846, 0.188], ["Al", "4e", 0.1518, 0.1905, 0.6199], ["Al", "4e", 0.2759, 0.6925, 0.8707], ["O", "4e", 0.0651, 0.7414, 0.8816], ["O", "4e", 0.0675, 0.0087, 0.8965], ["O", "4e", 0.1403, 0.2287, 0.4685], ["O", "4e", 0.2019, 0.0392, 0.6743], ["O", "4e", 0.268, 0.7226, 0.2366], ["O", "4e", 0.2819, 0.2201, 0.2472], ["O", "4e", 0.2819, 0.5374, 0.8343], ["O", "4e", 0.4188, 0.7348, 0.0187], ["O", "4e", 0.4238, 0.0037, 0.1068]], "relaxed_in": "r²SCAN", "before_relaxation": {"source": "a calculated one from the Materials Project", "space_group": "P2_1/c", "cell": {"a": 7.753, "b": 10.887, "c": 11.348, "beta": 109.45}, "sites": [["Nd", "4e", 0.0244, 0.1005, 0.2888], ["Nd", "4e", 0.1661, 0.6249, 0.5711], ["Nd", "4e", 0.3353, 0.1227, 0.9129], ["Nd", "4e", 0.4732, 0.5848, 0.1883], ["Al", "4e", 0.1517, 0.1902, 0.6197], ["Al", "4e", 0.2761, 0.6922, 0.8708], ["O", "4e", 0.0652, 0.7409, 0.8817], ["O", "4e", 0.0676, 0.0086, 0.8966], ["O", "4e", 0.1402, 0.2288, 0.4682], ["O", "4e", 0.2017, 0.0386, 0.6737], ["O", "4e", 0.2682, 0.7227, 0.2368], ["O", "4e", 0.2821, 0.2205, 0.2471], ["O", "4e", 0.282, 0.537, 0.8341], ["O", "4e", 0.4191, 0.7347, 0.0188], ["O", "4e", 0.4238, 0.0034, 0.1067]]}}, "values": {"formation_energy_eV_per_atom": -3.567, "energy_above_hull_meV_per_atom": 23, "band_gap_eV": 4.59, "gap_is_direct": true, "least_direct_gap_eV": 4.59, "density_g_per_cm3": 5.68, "volume_Å3_per_atom": 15.1, "magnetic_order_without_4f_moments": "none", "dimensions_of_bonding": 3, "is_polar": false, "nearest_neighbours_Å": {"Al–O": 1.74, "Nd–O": 2.32}, "neighbours": {"Nd1 and Nd3": "7 O at 2.32 to 2.71 Å", "Nd2": "8 O at 2.34 to 2.98 Å [distorted NdO₈ cube]", "Nd4": "6 O at 2.33 to 2.46 Å", "Al1 and Al2": "4 O at 1.74 to 1.77 Å [AlO₄, with angles of 97 to 122°]", "O1": "2 Al at 1.76 and 1.77 Å (144° apart) and 2 Nd at 2.50 and 2.51 Å", "O2": "4 Nd (1 at 2.32, 1 at 2.34 and 2 at 2.37 Å)", "O3 and O7": "1 Al at 1.74 Å and 3 Nd (2 at 2.39 to 2.44 and 1 at 2.77 to 2.98 Å)", "O4, O5, O6 and O8": "1 Al at 1.74 to 1.77 Å and 3 Nd at 2.33 to 2.71 Å", "O9": "4 Nd at 2.36 to 2.45 Å"}, "shortest_distances_of_other_pairs_Å": {"Nd–Al": 3.24, "Al–Al": 3.36, "Nd–Nd": 3.71}, "lowest_mixture_of_other_formulas": [{"formula": "NdAlO3", "space_group": "R-3c", "share_of_atoms": 0.667, "formation_energy_eV_per_atom": -3.577, "structure_is_from": "the Materials Project"}, {"formula": "Nd2O3", "space_group": "Ia-3", "share_of_atoms": 0.333, "formation_energy_eV_per_atom": -3.616, "structure_is_from": "the Materials Project"}], "energy_above_that_mixture_meV_per_atom": 23}, "notes_on_the_results": {"notes": ["Through its 6 to 8 O, each Nd shares edges with 6 to 9 Nd and 0 to 3 Al, and corners with 0 to 1 Nd and 0 to 5 Al. Through its 4 O, each Al shares edges with 3 Nd, and corners with 5 Nd and 1 Al (Al–O–Al 144°).", "The relaxed crystal is itself among the listed phases, one from the Materials Project, and the Materials Project or the COD lists a sample in its space group.", "No moments survive from a start with parallel spins.", "The band gap is direct, at Γ."]}, "run_times": {"relaxation_and_ground_state": ["The learned potential PET-OMat, first guess at the structure, which DFT may not use (60 atoms): 11 s on 4 vCPUs (Intel Xeon).", "Our DFT code, r²SCAN single point, 2 runs (60 atoms): 64 s (12 k-points, spin-polarised) and 67 s (48 k-points) on 4 vCPUs (Intel Xeon 6975P-C).", "Our DFT code, r²SCAN relaxation (60 atoms, 12 k-points, 7 steps): 81 s on 4 vCPUs (Intel Xeon 6975P-C).", "Our DFT code, r²SCAN single point with band energies (60 atoms, 12 k-points, bands at 54 k-points): 4 s on one H100 GPU.", "Our DFT code, r²SCAN single point with band energies (60 atoms, 12 k-points, bands at 5 k-points): 55 s on 4 vCPUs (Intel Xeon Platinum 8175M).", "Together these used 19 vCPU-minutes and 4 s of an H100."]}}